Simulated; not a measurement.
{"formula": "Na2Li2ZrSe4", "space_group": "C2/m", "property": "effective masses", "method": {"name": "r²SCAN without spin–orbit coupling or phonons, as the bare bands' conductivity masses, averaged over each edge's carriers at 300 K", "program": "The DFT code and BoltzTraP2 26.3.1", "known_error": "In our tests against HSE06 with spin–orbit coupling, r²SCAN's mean masses were 8% off for the electrons of 12 semiconductors and 13% off for the holes of nine, which were mostly too light."}, "notes": ["A carrier's mass is the harmonic mean over directions.", "The distance to the next band is the least at one k-point, among the states within 0.1 eV of the edge.", "Values are capped at 50 mₑ. A heavier mass is only rough, and the interpolation's noise can make it far too light.", "Coordinates of k are in the reciprocal axes of the conventional cell.", "The remaining notes are on the crystal's structure and ground state.", "The gap in r²SCAN is typically 20 to 30% too narrow, by our tests."], "structure": {"cell": {"a": 14.972, "b": 3.97, "c": 7.595, "beta": 117.06}, "sites": [["Na", "4i", 0.1509, 0, 0.5373], ["Li", "4i", 0.3208, 0, 0.0236], ["Zr", "2a", 0, 0, 0], ["Se", "4i", 0.2048, 0, 0.1921], ["Se", "4i", 0.4985, 0, 0.7517]], "relaxed_in": "r²SCAN", "starting_structure": "a calculated one from the Alexandria database"}, "values": {"electron_mass_mₑ": 0.53, "electron_masses_by_direction_mₑ": {"along b": 0.25, "along c": 0.59, "normal to the bc plane": "over 50"}, "electron_density_of_states_mass_mₑ": 1.3, "effective_density_of_conduction_states_at_300_K_per_cm3": 3.8e+19, "conduction_bottom_at": "Γ", "distance_to_the_next_conduction_band_eV": 1.16, "hole_mass_mₑ": 0.71, "hole_masses_by_direction_mₑ": {"along b": 0.45, "at 9° from [10−1]": 0.69, "at 29° from the normal to the ab plane": 1.9}, "hole_density_of_states_mass_mₑ": 2.1, "effective_density_of_valence_states_at_300_K_per_cm3": 7.6e+19, "valence_top_at": "near k = (0, 0.12, 0)", "distance_to_the_next_valence_band_eV": 0.0}, "ground_state": {"method": "r²SCAN", "program": "dft", "energy_above_hull_meV_per_atom": 56, "magnetic_order": "none"}, "notes_on_the_results": {"notes": ["Electrons, whose edge lies at Γ: 0.25 mₑ along b, 0.59 along c and 78 normal to the bc plane, with a harmonic mean of 0.53. Their density-of-states mass, with all bands and valleys, is 1.33 mₑ. At the edge's own wavevector, the next band lies 1.28 eV higher. Among the states within 0.1 eV of the edge, that vertical distance falls to about 1.16 eV."]}, "run_times": {"this_property": ["r²SCAN single point with band energies, 2 runs (9 atoms, 48 k-points): 7 s (bands at 1 k-point) and 15 s (bands at 85 k-points) on 4 vCPUs (Intel Xeon).", "r²SCAN single point with band energies, 4 runs (9 atoms, 48 k-points): from 8 s (bands at 246 k-points) to 13 s (bands at 320 k-points) on 16 vCPUs (Intel Xeon), summing to 45 s.", "BoltzTraP2, band interpolation and Boltzmann transport (9 atoms, 4 bands, 577 irreducible k-points): 4 s on 4 vCPUs (Intel Xeon).", "Together these used 14 vCPU-minutes."]}}